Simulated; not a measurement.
{"formula": "MgRh6As4", "space_group": "P-6m2", "property": "phonon spectrum", "method": {"name": "harmonic phonons by finite displacements in r²SCAN", "program": "The DFT code for the forces and phonopy 4.13 for the interpolation, with our own scripts for the force constants and sums", "known_error": "In our tests on crystals that r²SCAN makes metals without moments, the entropy at 298 K was typically 2% from the measured one and at worst 13% too low (13 crystals), the highest optical frequency at Γ, without any longitudinal shift, typically 4% and at worst 14% (14), and the zone's boundary wasn't tested."}, "notes": ["The force constants are from frozen waves at 6 distinct wavevectors, on a superlattice that is at least 14 Å across.", "The electrons are smeared by 0.15 eV, which weakens any anomaly that comes from the Fermi surface.", "The sums over the modes are given whether or not the crystal survives to each temperature, and leave out anharmonicity, thermal expansion and the electrons' part.", "The k-points can move a metal's low modes far: in our tests a denser mesh raised one by half in one metal, and made a large imaginary one real in another.", "An instability that the Fermi surface causes between the calculated wavevectors could be missed, as could a weak one to a uniform strain.", "The Debye temperature is that of a Debye spectrum with the same mean frequency, and can lie far from the usual one, which rests on the sound waves.", "The dispersion's lines are in the reciprocal axes of the conventional cell, and run from Γ up to the wave that doubles the primitive cell. A point with * is interpolated, which is least sure for the lowest branches, and can make a real mode imaginary."], "structure": {"cell": {"a": 7.288, "c": 3.626}, "sites": [["Mg", "1a", 0, 0, 0], ["Rh", "3j", 0.5346, 0.4654, 0], ["Rh", "3k", 0.1937, 0.8063, 0.5], ["As", "1c", "1/3", "2/3", 0], ["As", "3k", 0.8134, 0.1866, 0.5]], "relaxed_in": "r²SCAN", "starting_structure": "a measured one from the Crystallography Open Database"}, "values": {"has_imaginary_modes": false, "highest_frequency_cm-1": 288, "optical_frequencies_at_gamma_cm-1": [77, 84, 84, 104, 104, 129, 131, 131, 133, 133, 135, 143, 146, 158, 158, 173, 173, 176, 176, 201, 215, 215, 225, 226, 228, 231, 231, 276, 284, 284], "frequencies_at_zone_boundary_cm-1": {"M": [45, 56, 68, 79, 94, 103, 105, 111, 115, 119, 132, 136, 137, 137, 145, 147, 149, 172, 180, 181, 189, 189, 191, 196, 207, 218, 222, 223, 224, 248, 269, 284, 288], "L": [64, 66, 86, 87, 90, 106, 113, 118, 121, 124, 126, 136, 139, 148, 152, 155, 158, 162, 165, 188, 194, 207, 208, 209, 213, 218, 225, 225, 242, 246, 261, 272, 280], "A": [66, 66, 83, 85, 85, 99, 110, 110, 114, 114, 125, 127, 127, 142, 149, 153, 153, 158, 158, 182, 182, 204, 204, 210, 210, 216, 231, 231, 242, 252, 271, 273, 273]}, "dispersion_cm-1": {"(ζ, 0, 0)": {"ζ = 0": [0, 0, 0, 77, 84, 84, 104, 104, 129, 131, 131, 133, 133, 135, 143, 146, 158, 158, 173, 173, 176, 176, 201, 215, 215, 225, 226, 228, 231, 231, 276, 284, 284], "ζ = 1/4*": [31, 36, 70, 75, 89, 91, 97, 98, 118, 128, 130, 136, 139, 139, 140, 146, 159, 169, 177, 179, 182, 183, 191, 201, 213, 221, 223, 225, 228, 245, 272, 284, 286], "ζ = 1/2": [45, 56, 68, 79, 94, 103, 105, 111, 115, 119, 132, 136, 137, 137, 145, 147, 149, 172, 180, 181, 189, 189, 191, 196, 207, 218, 222, 223, 224, 248, 269, 284, 288]}, "(ζ, ζ, 0)": {"ζ = 0": [0, 0, 0, 77, 84, 84, 104, 104, 129, 131, 131, 133, 133, 135, 143, 146, 158, 158, 173, 173, 176, 176, 201, 215, 215, 225, 226, 228, 231, 231, 276, 284, 284], "ζ = 1/3*": [45, 69, 82, 83, 83, 87, 100, 112, 113, 133, 134, 139, 139, 142, 143, 147, 154, 156, 171, 185, 190, 191, 193, 200, 214, 217, 217, 223, 224, 242, 272, 283, 288], "ζ = 1/2": [45, 56, 68, 79, 94, 103, 105, 111, 115, 119, 132, 136, 137, 137, 145, 147, 149, 172, 180, 181, 189, 189, 191, 196, 207, 218, 222, 223, 224, 248, 269, 284, 288]}, "(0, 0, ζ)": {"ζ = 0": [0, 0, 0, 77, 84, 84, 104, 104, 129, 131, 131, 133, 133, 135, 143, 146, 158, 158, 173, 173, 176, 176, 201, 215, 215, 225, 226, 228, 231, 231, 276, 284, 284], "ζ = 1/4": [51, 51, 82, 82, 95, 96, 113, 113, 116, 116, 127, 136, 137, 138, 138, 149, 149, 156, 171, 171, 203, 204, 204, 215, 215, 216, 223, 223, 237, 240, 275, 278, 278], "ζ = 1/2": [66, 66, 83, 85, 85, 99, 110, 110, 114, 114, 125, 127, 127, 142, 149, 153, 153, 158, 158, 182, 182, 204, 204, 210, 210, 216, 231, 231, 242, 252, 271, 273, 273]}}, "density_of_states": {"bin_width_cm-1": 20, "percent_of_modes": [0, 0, 2, 5, 9, 10, 13, 12, 8, 7, 13, 8, 4, 5, 4]}, "mean_frequency_cm-1": 164, "mean_frequency_by_element_cm-1": {"Mg": 152, "Rh": 146, "As": 194}, "debye_temperature_of_the_mean_frequency_K": 315, "widest_gap_cm-1": 9, "branch_groups": [{"branches": 30, "range_cm-1": [0, 252], "kinetic_energy_percent": {"Rh": 57, "As": 33}}, {"branches": 3, "range_cm-1": [261, 288], "kinetic_energy_percent": {"As": 71, "Rh": 29}}], "zero_point_energy_meV_per_atom": 30.5, "vibrational_free_energy_meV_per_atom": {"50 K": 30, "100 K": 26, "200 K": 8, "298 K": -22, "600 K": -156, "1000 K": -394}, "vibrational_entropy_J_per_K_mol_atoms": {"50 K": 3.1, "100 K": 11.0, "200 K": 24.4, "298 K": 33.6, "600 K": 50.5, "1000 K": 63.1}, "isochoric_heat_capacity_J_per_K_mol_atoms": {"50 K": 7.0, "100 K": 16.0, "200 K": 22.0, "298 K": 23.5, "600 K": 24.6, "1000 K": 24.8}, "isochoric_specific_heat_at_298_K_J_per_g_K": 0.275, "mean_on_site_force_constant_N_per_m": {"Mg": 35, "Rh": 150, "As": 184}, "rms_displacement_along_one_axis_at_298_K_Å": {"Mg": 0.126, "Rh": 0.078, "As": 0.07}, "rms_displacement_along_one_axis_at_0_K_Å": {"Mg": 0.07, "Rh": 0.037, "As": 0.037}, "rms_displacement_by_axis_at_298_K_Å": {"Mg": {"c": 0.119, "perpendicular to c": 0.13}, "Rh": {"c": 0.083, "perpendicular to c": 0.076}, "As": {"c": 0.071, "perpendicular to c": 0.07}}}, "ground_state": {"method": "r²SCAN", "program": "dft", "energy_above_hull_meV_per_atom": 24, "magnetic_order": "none"}, "notes_on_the_results": {"notes": ["The zone's boundary is listed only where a wave doubles the cell. The softest mode there has 79% of its kinetic energy on Rh and 20% on As, and moves the atoms mostly along c."]}, "run_times": {"this_property": ["r²SCAN single point (11 atoms, 768 k-points): 39 s on 4 vCPUs (AMD EPYC).", "r²SCAN single point, 50 runs: from 37 s (11 atoms, 768 k-points) to 4.5 min (44 atoms, 192 k-points) on 16 vCPUs, summing to 1.8 h.", "phonopy, phonon spectrum and thermal properties from given force constants (11 atoms): 2 s on 4 vCPUs (AMD EPYC).", "phonopy, phonon density of states from given force constants (11 atoms): 2 s on 4 vCPUs (AMD EPYC).", "phonopy, phonon dispersion from given force constants (11 atoms): 2 s on 4 vCPUs (AMD EPYC).", "Together these used 28 vCPU-hours."]}}